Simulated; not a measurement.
{"formula": "Cs2SiTeSe2", "space_group": "C2/m", "property": "orbital make-up of the electronic states", "method": {"name": "r²SCAN+rVV10, with Löwdin's projections of the states", "program": "our DFT code", "known_error": "In our tests on 61 crystals, our DFT code and VASP agreed within 0.05 eV on a centre and 1 point on a share nine times in ten, but another choice of orbitals often changes a share by 10 to 60% of itself, and typically moves a centre by 0.1 eV, or by 0.3 for an early metal's d and 0.7 for a metal's p."}, "notes": ["Our DFT code projects the states on free atoms' orbitals, made orthogonal by Löwdin's method, and our own script averages over energy, so counts and shares are approximate.", "A shell's centre is the mean energy of the middle 80% of its filled states, over all its element's atoms, and its marks are the means around their 10% and 90% points. Its count includes its share of the bonds, so a formally empty shell has one too.", "Energies are from the valence-band top, and states are counted down to −17 eV. A shell may have gaps between its marks, so its centre is a mean and needn't be a level. Weight in a distant band can pull a mark far out, and the centre too.", "The shares of the highest filled and the lowest empty state are means over any states that are degenerate with them. Those within 0.3 eV can differ, since a flatter band nearby can outweigh that state.", "The empty d shell of Cs isn't projected on, so the other atoms' shares take in part of that weight.", "These states are calculated without spin–orbit coupling, which would split Cs 5p, Se 4p and Te 5p.", "The remaining notes are on the crystal's structure and ground state.", "The gap in r²SCAN+rVV10 is typically 20 to 30% too narrow, by our tests."], "caution": "Some of these results are doubtful; see the notes after them.", "values": {"filled_shells": {"Cs 5p": {"electrons_per_atom": 6.0, "centre_eV": -8.18, "lower_mark_eV": -8.4, "upper_mark_eV": -8.0}, "Si 3p": {"electrons_per_atom": 2.3, "centre_eV": null, "lower_mark_eV": null, "upper_mark_eV": -2.5}, "Te 5s": {"electrons_per_atom": 1.8, "centre_eV": -9.82, "lower_mark_eV": -10.5, "upper_mark_eV": -5.7}, "Te 5p": {"electrons_per_atom": 4.8, "centre_eV": -0.98, "lower_mark_eV": -3.7, "upper_mark_eV": -0.2}, "Se 4p": {"electrons_per_atom": 4.8, "centre_eV": -2.07, "lower_mark_eV": -5.4, "upper_mark_eV": -0.6}}, "shares_within_0.3_eV_of_the_valence_band_top_percent": {"Te 5p": 69, "Se 4p": 26, "the rest": 4}, "shares_within_0.3_eV_of_the_conduction_band_bottom_percent": {"Se 4p": 31, "Si 3p": 12, "Te 5p": 9, "the rest": 48}, "shares_of_the_highest_filled_state_percent": {"Te 5p": 87, "Se 4p": 10, "Si 3p": 1, "the rest": 3}, "shares_of_the_lowest_empty_state_percent": {"Se 4p": 26, "Si 3p": 14, "Te 5p": 6, "the rest": 54}}, "structure": {"cell": {"a": 14.291, "b": 7.519, "c": 10.442, "beta": 124.45}, "sites": [["Cs", "4i", 0.0743, 0, 0.3574], ["Cs", "4i", 0.2792, 0, 0.1626], ["Si", "4i", 0.3882, 0, 0.8255], ["Te", "4i", 0.3992, 0, 0.5991], ["Se", "4g", 0, 0.2696, 0], ["Se", "4i", 0.2152, 0, 0.7749]], "relaxed_in": "r²SCAN+rVV10", "starting_structure": "a calculated one from the Open Quantum Materials Database"}, "ground_state": {"method": "r²SCAN+rVV10", "program": "our DFT code", "energy_above_hull_meV_per_atom": 0, "magnetic_order": "none"}, "notes_on_the_results": {"notes": ["Part of Si 3p lies far down, among the s bands, which pull its lower mark down to −12.7 eV, and can pull its centre too, which comes out at −5.37 eV, so neither is given as a value.", "The highest energy at which Cs 5p holds most of the states is −7.91 eV, and the next band begins 0.95 eV above that.", "The rest of the states lies in shells that aren't named, such as most elements' outer s, or in no orbital, as between the atoms. At the conduction-band bottom it is so large that the named shells are a poor description. Most metals' empty p shells aren't projected on, so their neighbours' counts and shares take in part of that weight."]}, "run_times": {"this_property": ["Our DFT code, r²SCAN+rVV10 single point with density of states (12 atoms, 4×4×4 k-mesh, 9×9×9 k-mesh for the density of states): 1.7 min on 16 vCPUs (Intel Xeon)."]}}